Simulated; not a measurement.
{"step": "(Cp)* → cyclo[CCHCHCHCH]* + H*", "abbreviations": {"Cp": "cyclopentadienyl, C5H5"}, "face": "CoSi(100)", "about": "Part of a network of reactions for the thermal atomic layer deposition of CoSi on itself. The slab was cut from the crystal at rev-vdW-DF2's lattice (a = 4.419 Å), and is 7.5 Å thick, with its lowest 50% of atoms held and Co and Si outermost. In rev-vdW-DF2 it had the lowest surface energy, by only 1 to 3%, of 29 endings of 6 low-index faces that aren't polar, each in its smallest cell, at chemical potentials midway between those of the film's equilibria with its two neighbouring solids. In rev-vdW-DF2's tests of this slab with Cl, CO and an adatom, a finer k-mesh than the energies' moved an energy of adsorption by up to 0.008 eV (0.5%), a wider cell (where the site was the same) by 0.005 eV (0.3%), and more held layers by 0.01 eV (0.7%), where the percentages are of those energies' mean size. The clean slab has no moment in rev-vdW-DF2, but r²SCAN+rVV10 has a magnetic state that is 20 meV an atom lower, which isn't used.", "method": "Plane-wave PAW DFT in our DFT code. rev-vdW-DF2 made the structures and vibrations, from starts that learned potentials proposed, and r²SCAN+rVV10, optB88-vdW and RPBE are single points on those structures. optB88-vdW is close kin to rev-vdW-DF2, so their agreement shows little, and RPBE has no dispersion, so it binds large fragments too weakly. A star marks what is adsorbed. Each fragment is alone in its cell on a clean face, where a film that grows is crowded and rough. Energies are electronic, with no zero-point energy unless they say so. The slab is Co48Si48, with its lowest 48 atoms held, in a cell of 1.17 nm² by 25 Å, with a dipole correction. Its k-mesh is 2×2 shifted for structures and 3×3 for energies, which are extrapolated from a Gaussian smearing of 0.2 eV. Each energy had a search for lower electronic states. rev-vdW-DF2's also tested for a magnet, and the other methods have spin only where it found one. Wavenumbers are with the slab held still, so by the reduced mass the stretch of a bond to one of its atoms is too low, by up to about half where that atom is much the lighter. Reactants and products are each at their lowest found, and apart, from runs that aren't among those timed here. Atoms count as bonded within 1.22 times the sum of their covalent radii plus 0.1 Å, and hollows of different stacking aren't told apart.", "search": "The learned potential PET-MAD began 18 scans and 40 guesses with the bonds half made, and refined the lowest, which it also tried at 24 other places. Another learned potential climbed from 32 copies of the lowest tops. DFT tried 3 of the lowest paths, and a lower one may exist. Moves between sites and conformers are taken to be faster than the step. One calculator jumped between all these structures, which is the likely cause of any warning on its trajectory's energy.", "known_errors": ["Against 15 barriers of small molecules on Ru, Rh, Ir and NiAl, derived from measurements (three are those of functionals that match molecular beams, one of them RPBE), the mean absolute error was 0.41 eV (46% of the mean size) in rev-vdW-DF2, 0.50 (55%) in r²SCAN+rVV10, 0.35 (39%) in optB88-vdW and 0.16 (18%) in RPBE. On average rev-vdW-DF2 put the 7 from the gas 0.56 eV (77%) too low, the 5 splittings on the surface 0.29 eV (31%) too low and the 3 recombinations 0.28 eV (22%) too high. In rev-vdW-DF2, 29 differences between them of over 0.2 eV (0.87 on average) were 58% off, and 86% had the right sign. So rev-vdW-DF2 missed our pass mark (0.2 eV and 25%, with differences under 50% off and 85% right in sign). RPBE met it. Trends between faces are barely tested. No measured case had a halogen, a precursor or a large ligand, or was on Mo or a silicide.", "A random 162 steps were searched again on PET-MAD alone, about three times as hard and from another seed. In rev-vdW-DF2 its top was over 0.1 eV lower (about 14% of a typical barrier) in 24, and that much higher in 11. Only 10 of the lower ones were converged saddles that lead to the products, and those were at most 0.5 eV lower.", "As a test of the program alone, VASP made r²SCAN+rVV10 single points on the same structures for 1099 steps of smaller fragments without spin. Its barriers differed from our DFT code's by a mean 0.004 eV (0.6% of their mean size), and by at most 0.03."], "outcome": "The top is a saddle that was converged on DFT's forces, with a negative curvature along its mode. DFT relaxations from its two sides gave the structures before and after it. Those could stop at 0.05 eV/Å, so either may be a shelf and no true minimum.", "top_above_the_reactants_eV": {"rev-vdW-DF2": 1.12, "r²SCAN+rVV10": 1.03, "optB88-vdW": 1.32, "RPBE": 1.47, "range": "0.44 eV, 36% of their mean size (0.29 eV without RPBE)"}, "reaction_energy_eV": {"rev-vdW-DF2": 0.32, "r²SCAN+rVV10": 0.24, "optB88-vdW": 0.4, "RPBE": 0.44, "range": "0.20 eV, 57% of their mean size (0.16 eV without RPBE)", "signs": "agree"}, "rates": {"about": "By transition-state theory, at kT/h over the highest in free energy of the top and the two sides, with no tunnelling, diffusion or count of equivalent paths. Where two fragments meet, a constant is per site, and is to be multiplied by both coverages. The adsorbate's atoms vibrate harmonically on a rigid slab, with imaginary modes and those under 50 cm⁻¹ raised to that, which understates the entropy of what is loosely bound.", "°C": [200, 300, 400], "forward": {"rev-vdW-DF2_zero_point_change_to_the_top_eV": -0.19, "rev-vdW-DF2_prefactor_over_the_top_at_300_°C_per_s": "3.1e+12", "log10_rate_constant_per_s": {"rev-vdW-DF2": [2.5, 4.3, 5.6], "r²SCAN+rVV10": [3.4, 5.1, 6.2], "optB88-vdW": [0.3, 2.5, 4.0], "RPBE": [-1.2, 1.2, 3.0], "range": [4.6, 3.9, 3.2], "range_without_RPBE": [3.1, 2.6, 2.2]}}, "backward": {"rev-vdW-DF2_zero_point_change_to_the_top_eV": -0.1, "rev-vdW-DF2_prefactor_over_the_top_at_300_°C_per_s": "1.4e+13", "log10_rate_constant_per_s": {"rev-vdW-DF2": [5.6, 7.0, 8.0], "r²SCAN+rVV10": [5.6, 7.0, 8.0], "optB88-vdW": [4.2, 5.8, 7.0], "RPBE": [3.2, 5.0, 6.3], "range": [2.4, 2.0, 1.7], "range_without_RPBE": [1.4, 1.2, 1.0]}}}, "in_rev-vdW-DF2": {"apart": {"(Cp)*": "C to 1 Si; C to 1 Co (×2)", "cyclo[CCHCHCHCH]*": "C to 1 Co and 1 Si; C to 1 Co (×4)", "H*": "H to 1 Co and 1 Si"}, "along_the_path": {"before": {"eV_against_the_top_on_the_structures_mesh": -0.6, "parting_C9–H10_Å": 1.12, "bonded": "C to 1 Co (×3); C to 1 Si; C to 1 Co and 1 Si"}, "top": {"eV_against_the_top_on_the_structures_mesh": 0.0, "parting_C9–H10_Å": 1.81, "bonded": "C to 1 Co (×3); C to 1 Si; C to 1 Co and 1 Si; H to 1 Co"}, "after": {"eV_against_the_top_on_the_structures_mesh": -0.03, "parting_C9–H10_Å": 2.27, "bonded": "C to 1 Co (×3); C to 1 Si; C to 1 Co and 1 Si; H to 1 Co"}}, "at_the_top": {"bonds_to_the_slab_Å": {"C1–Co(s)": [2.15], "C3–Co(s)": [2.19], "C5–Co(s)": [2.23], "C7–Si(s)": [1.95], "C9–Co(s)": [1.92], "C9–Si(s)": [2.16], "H10–Co(s)": [1.5]}, "own_bonds_Å": {"C1–C3": 1.48, "C3–C5": 1.41, "C5–C7": 1.48, "C1–C9": 1.46, "C7–C9": 1.47}, "bader_charge_e": -1.02, "bader_charges_e": {"C1": -0.16, "C3": -0.12, "C5": -0.11, "C7": -0.51, "C9": -0.3}, "work_function_eV": {"clean": 4.79, "with_it": 4.35}, "d_band_centre_of_the_bonded_atoms_when_clean_eV": -1.15, "largest_move_of_a_slab_atom_Å": 0.31, "wavenumbers_cm-1": "505i 129 190 210 281 306 357 402 571 610 711 740 767 783 841 874 936 943 985 1040 1108 1222 1235 1285 1378 1899 2974 3098 3106 3124", "structure_Å": "C1 0.00 0.00 1.45; H2 0.36 0.96 1.85; C3 0.65 -1.27 1.85; H4 1.66 -1.33 2.24; C5 -0.36 -2.24 2.07; H6 -0.23 -3.17 2.61; C7 -1.67 -1.60 1.81; H8 -2.63 -1.95 2.20; C9 -1.44 -0.22 1.36; H10 -2.51 1.24 1.52; Co(s) -0.11 -0.03 -0.70; Co(s) 0.58 -2.53 0.07; Si(s) -1.67 -1.76 -0.13; Co(s) -2.56 0.73 0.12"}}, "run_times": ["a search for a fragment's poses with the learned potential PET-MAD (106 atoms): 849 s on 16 vCPUs (AMD EPYC).", "a search for a step's saddles with the learned potential PET-MAD (106 atoms): 1,624 s on 16 vCPUs (AMD EPYC).", "rev-vdW-DF2 search for a saddle and its ends in our DFT code, with the learned potential PET-MAD choosing the steps, 2 runs (106 atoms): 976 to 1,021 s each on 16 vCPUs (AMD EPYC).", "rev-vdW-DF2 relaxation of a slab in our DFT code (96 atoms): 26 s on 16 vCPUs (AMD EPYC).", "rev-vdW-DF2 single point on a slab in our DFT code, with a search for lower electronic states, 3 runs (96 to 106 atoms): 18 to 695 s each on 16 vCPUs (AMD EPYC).", "r²SCAN+rVV10 single point on a slab in our DFT code, with a search for lower electronic states, 2 runs (96 to 106 atoms): 173 to 223 s each on 16 vCPUs (AMD EPYC).", "optB88-vdW single point on a slab in our DFT code, with a search for lower electronic states, 2 runs (96 to 106 atoms): 42 to 65 s each on 16 vCPUs (AMD EPYC).", "RPBE single point on a slab in our DFT code, with a search for lower electronic states, 2 runs (96 to 106 atoms): 36 to 75 s each on 16 vCPUs (AMD EPYC).", "searches for saddles and their ends with a learned potential, and not DFT (106 atoms): 10 s on one shared H100.", "rev-vdW-DF2 force constants of an adsorbate by finite differences in our DFT code, 2 runs (106 atoms): 709 to 859 s each on 16 vCPUs (AMD EPYC)."]}